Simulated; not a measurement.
{"material": "amorphous SiO₂/largely crystalline HfO₂ with an oxide layer of 50% Ba and 50% Tl, at 10.9×10¹⁴ cations/cm²", "family": "thinner and thicker dipole layers between amorphous silica and largely crystalline hafnia", "design": {"dopant": "Tl", "codopant": "Ba", "share": 50, "cations": 12}, "added_cations_1e14_per_cm2": {"Ba": 5.44, "Tl": 5.44}, "method": "Learned potentials made this structure. NEP89 quenched the two films, and PET-MAD relaxed them, and then, with every mass set to 25 u, melted the middle of the stack at 5000 K, held it at 3200 K for 4.5 ps, cooled it to 1400 K in 9 ps and then to 100 K, and relaxed it. r²SCAN at 500 eV (PAW, Γ point, dipole correction) then relaxed it for up to 12 steps, towards 0.12 eV/Å. Atoms tagged 0 stayed where the potentials put them, and those tagged 2 moved as one body. The undoped stacks' and crystalline oxides' values were calculated beforehand in the DFT code, with the same PAW files. A threshold shift is the vacuum step of a blank, which is the same stack with a layer of HfO₂, less this stack's. The blank's layer has as many cations as this one. What HSE06 adds to the blank is taken from a blank with eight. No cell was tested for whether bonds still join the silica to the hafnia.", "check_against_measurements": "At this dose the method failed its check. With La, Al and Y, mean shifts from the blank were 0.37 V off, where predicting no shift gives 0.29, though the three came out in the measured order. From the stack with no layer, which wasn't the check's zero, they were 0.20 V off. The measured values were interpolated or scaled from other doses, and the other elements and quantities are unchecked at this one. No measured shift was compared for Ba. No measured shift was compared for Tl.", "limits": "There is no silicon channel, gate metal or fixed charge, and the layer was put at the interface by hand. The potentials have no explicit long-range electrostatics. PET-MAD's energies favour large dipoles more than r²SCAN's do, so it probably exaggerates differences between layers. The slab's free faces can set its gap. The melt's height is fixed by an assumed volume for each oxide, which the added thickness mostly repeats.", "note": "This is one small glass. Its step scatters from glass to glass by 0.6 to 1.2 V, depending on the layer, so only the mean of many is a prediction. A state's shares are as the DFT code divides it among the atoms, and another division would give other shares.", "zero_of_the_shifts": "The blank only adds HfO₂ to HfO₂, which should shift nothing, yet its vacuum step lies 0.41 ± 0.05 V from that of the stack with no layer, for an unknown cause. So the zero of these shifts is unsure by about that much, and those from the blank were mostly more negative than the measured ones.", "threshold_shift_of_all_cells_V": {"mean": -1.543, "standard_error": 0.081, "cells": 124, "mean_from_the_stack_with_no_layer": -1.138}, "r2SCAN": {"vacuum_step_hafnia_less_silica_eV": 1.123, "slab_gap_eV": 1.586, "highest_filled_state_shares": {"O": 0.84, "Si": 0.0, "Hf": 0.01, "Tl": 0.06, "Ba": 0.09}, "lowest_empty_state_shares": {"O": 0.6, "Si": 0.38, "Hf": 0.0, "Tl": 0.01, "Ba": 0.0}, "threshold_shift_V": -2.982, "largest_force_left_eV_per_angstrom": 0.403, "dopants": {"Ba": {"effective_coordination_number": 4.56, "oxygen_bond_angstrom": 2.642, "share_of_its_oxygens_on_Si": 0.14, "share_of_its_oxygens_on_Hf": 0.71}, "Tl": {"effective_coordination_number": 2.78, "oxygen_bond_angstrom": 2.505, "share_of_its_oxygens_on_Si": 0.46, "share_of_its_oxygens_on_Hf": 0.38}}, "Si_O_Si_bridges": 45, "oxygens_on_one_Si": 5, "O_O_bonds": 0}, "structure_from_the_learned_potentials": {"cell_angstrom": [10.5, 10.5, 31.0], "elements": "O Si O O O O Si O O O Si O O Si O O Si Si Si O O Si O O O Si Si O Si O O O Si O O Si Si O O Si O Si O Si O O O O Si Si O O Si O O Si O O Si O O O O O O O Si O O O Si O O O Hf O O O O O Hf O O Hf O O Hf O O O Hf O O O Hf O O O Hf O Hf O O O O O O O O O O O Hf O O Hf Hf Hf O O Hf O O Hf Hf Hf Hf Hf Hf Hf O O O Hf Hf Hf O O O O O O Hf O Tl Tl Ba O Ba O Tl O Ba Ba Ba Tl Ba O O O Tl O O O Tl", "tags": "010010001011001101110100101100110100100110001000000100100001011101101111112212221112112212212112212111222112122222112122222121222111111121111212111111111111111111111", "positions_angstrom": [[7.891, 5.193, 6.521], [8.818, 3.492, 12.989], [6.822, 0.282, 8.251], [1.609, 0.13, 8.202], [2.026, 1.209, 10.348], [0.536, 1.276, 6.08], [8.693, 3.921, 7.185], [8.406, 7.182, 8.222], [3.725, 0.978, 12.209], [0.491, 7.145, 8.115], [9.142, 3.098, 9.932], [7.964, 1.989, 9.945], [2.058, 3.404, 5.571], [9.74, 7.282, 9.161], [10.18, 6.124, 10.249], [6.946, 8.743, 10.081], [4.563, 2.6, 8.46], [2.151, 0.769, 11.872], [1.053, 5.738, 11.062], [5.992, 9.508, 18.004], [5.439, 8.671, 7.954], [2.57, 8.248, 11.56], [3.94, 5.146, 5.432], [1.858, 6.798, 5.842], [2.136, 5.552, 9.806], [4.308, 0.776, 6.131], [8.244, 8.82, 11.097], [1.84, 9.662, 12.035], [6.03, 9.64, 9.105], [7.02, 7.79, 6.048], [6.174, 1.471, 11.849], [1.265, 1.755, 12.815], [7.302, 1.797, 8.517], [9.54, 8.618, 10.063], [4.41, 7.724, 5.687], [0.564, 7.515, 6.518], [7.336, 0.725, 12.764], [9.622, 7.086, 5.89], [4.414, 2.258, 5.382], [1.267, 3.401, 13.215], [8.302, 1.965, 13.251], [1.221, 1.483, 9.004], [6.127, 2.892, 8.558], [3.434, 6.524, 6.168], [8.299, 10.268, 11.804], [3.928, 3.719, 7.505], [5.436, 10.142, 5.774], [4.317, 1.161, 7.723], [8.194, 6.815, 6.642], [3.628, 3.622, 5.916], [8.135, 2.38, 7.233], [1.229, 4.37, 11.864], [0.884, 2.815, 6.5], [3.536, 6.479, 7.778], [10.321, 2.045, 9.59], [1.424, 10.497, 6.58], [8.848, 4.271, 8.746], [2.868, 0.084, 5.843], [5.616, 8.594, 6.338], [9.157, 3.736, 11.397], [0.703, 9.109, 6.261], [2.624, 8.156, 9.831], [10.246, 3.625, 13.814], [4.967, 10.376, 10.088], [10.112, 3.799, 6.412], [4.264, 2.435, 10.066], [2.518, 6.831, 8.961], [1.507, 2.741, 8.017], [4.019, 7.984, 12.119], [6.775, 10.393, 13.995], [4.815, 1.208, 11.02], [1.495, 7.047, 11.919], [2.718, 8.615, 21.248], [8.01, 8.386, 19.525], [10.036, 0.615, 24.088], [8.289, 9.999, 23.801], [6.511, 0.775, 21.918], [6.537, 9.677, 25.613], [8.287, 7.276, 23.609], [8.284, 2.026, 23.602], [6.307, 4.918, 20.384], [5.196, 1.593, 19.372], [6.792, 3.224, 21.265], [4.785, 8.53, 25.19], [10.067, 5.988, 21.94], [6.126, 6.694, 14.943], [1.285, 8.532, 25.194], [1.285, 4.753, 23.804], [4.747, 6.547, 19.995], [4.785, 10.0, 23.799], [8.285, 3.277, 25.188], [0.2, 1.796, 16.945], [8.286, 4.751, 23.802], [0.004, 4.376, 18.224], [8.265, 7.414, 21.377], [3.037, 1.984, 25.557], [3.04, 7.236, 25.566], [4.764, 9.663, 20.534], [6.536, 5.864, 24.093], [3.039, 1.326, 21.829], [1.158, 2.071, 21.475], [1.59, 3.819, 20.457], [4.783, 4.752, 23.802], [6.532, 7.236, 25.561], [6.535, 1.985, 25.556], [6.563, 6.099, 21.978], [1.221, 8.925, 17.143], [4.782, 7.277, 23.606], [3.008, 4.413, 18.18], [4.783, 2.026, 23.602], [10.032, 1.983, 25.56], [1.285, 10.001, 23.801], [3.035, 0.615, 24.087], [1.282, 7.279, 23.611], [8.104, 0.816, 19.755], [8.293, 1.837, 21.455], [8.287, 8.529, 25.192], [3.047, 5.269, 20.104], [3.034, 9.678, 25.614], [1.282, 2.028, 23.604], [4.784, 3.277, 25.188], [10.037, 9.676, 25.617], [10.033, 7.234, 25.57], [1.191, 7.491, 21.592], [10.035, 5.867, 24.096], [10.159, 4.925, 20.168], [1.284, 3.279, 25.19], [6.537, 0.614, 24.086], [3.034, 5.867, 24.094], [6.641, 9.888, 19.894], [10.085, 0.845, 21.958], [4.424, 3.852, 20.588], [6.652, 8.594, 21.616], [4.685, 3.088, 18.074], [4.657, 7.919, 21.544], [4.925, 1.953, 21.351], [6.535, 4.425, 25.615], [8.256, 5.719, 19.958], [1.239, 6.397, 19.787], [9.73, 3.197, 21.009], [2.942, 6.09, 21.968], [10.035, 4.424, 25.618], [1.358, 2.734, 18.23], [3.033, 4.425, 25.617], [4.821, 8.767, 14.473], [7.01, 0.677, 16.52], [0.064, 10.084, 15.375], [8.007, 7.567, 12.065], [3.316, 9.974, 18.573], [3.037, 1.885, 17.588], [5.851, 6.493, 11.177], [6.06, 4.573, 18.392], [1.042, 6.498, 16.869], [6.948, 7.086, 17.542], [10.142, 9.848, 19.16], [3.334, 1.43, 15.234], [5.228, 4.384, 14.353], [9.42, 7.521, 15.682], [10.016, 8.505, 21.329], [7.766, 4.579, 13.513], [8.904, 3.398, 16.579], [5.298, 2.687, 16.239], [2.492, 3.738, 14.16], [1.238, 1.304, 19.623], [8.143, 6.802, 14.161]]}, "structure_after_r2SCAN": {"cell_angstrom": [10.5, 10.5, 31.0], "elements": "O Si O O O O Si O O O Si O O Si O O Si Si Si O O Si O O O Si Si O Si O O O Si O O Si Si O O Si O Si O Si O O O O Si Si O O Si O O Si O O Si O O O O O O O Si O O O Si O O O Hf O O O O O Hf O O Hf O O Hf O O O Hf O O O Hf O O O Hf O Hf O O O O O O O O O O O Hf O O Hf Hf Hf O O Hf O O Hf Hf Hf Hf Hf Hf Hf O O O Hf Hf Hf O O O O O O Hf O Tl Tl Ba O Ba O Tl O Ba Ba Ba Tl Ba O O O Tl O O O Tl", "tags": "010010001011001101110100101100110100100110001000000100100001011101101111112212221112112212212112212111222112122222112122222121222111111121111212111111111111111111111", "positions_angstrom": [[7.891, 5.193, 6.521], [8.684, 3.464, 12.96], [6.822, 0.282, 8.251], [1.609, 0.13, 8.202], [2.052, 1.271, 10.32], [0.536, 1.276, 6.08], [8.693, 3.921, 7.185], [8.406, 7.182, 8.222], [3.665, 1.018, 12.201], [0.491, 7.145, 8.115], [9.142, 3.103, 9.945], [7.958, 2.001, 9.936], [2.058, 3.404, 5.571], [9.74, 7.282, 9.161], [10.182, 6.136, 10.239], [6.969, 8.753, 10.022], [4.563, 2.6, 8.46], [2.086, 0.829, 11.858], [1.042, 5.79, 11.08], [5.005, 9.781, 18.156], [5.439, 8.671, 7.954], [2.552, 8.343, 11.583], [3.94, 5.146, 5.432], [1.858, 6.798, 5.842], [2.158, 5.578, 9.838], [4.308, 0.776, 6.131], [8.275, 8.817, 11.022], [1.747, 9.737, 11.93], [6.03, 9.64, 9.105], [7.02, 7.79, 6.048], [6.156, 1.375, 11.849], [1.14, 1.831, 12.693], [7.302, 1.797, 8.517], [9.578, 8.659, 9.97], [4.41, 7.724, 5.687], [0.564, 7.515, 6.518], [7.405, 0.658, 12.678], [9.622, 7.086, 5.89], [4.414, 2.258, 5.382], [1.12, 3.436, 13.205], [8.388, 1.872, 13.146], [1.221, 1.483, 9.004], [6.127, 2.892, 8.558], [3.434, 6.524, 6.168], [8.345, 10.303, 11.629], [3.928, 3.719, 7.505], [5.436, 10.142, 5.774], [4.317, 1.161, 7.723], [8.194, 6.815, 6.642], [3.628, 3.622, 5.916], [8.135, 2.38, 7.233], [1.181, 4.431, 11.876], [0.884, 2.815, 6.5], [3.536, 6.479, 7.778], [10.303, 2.037, 9.546], [1.424, 10.497, 6.58], [8.848, 4.271, 8.746], [2.868, 0.084, 5.843], [5.616, 8.594, 6.338], [9.123, 3.765, 11.382], [0.703, 9.109, 6.261], [2.704, 8.183, 9.848], [10.104, 3.677, 13.776], [4.932, 10.368, 10.056], [10.112, 3.799, 6.412], [4.281, 2.418, 10.059], [2.591, 6.848, 9.017], [1.507, 2.741, 8.017], [3.973, 8.189, 12.207], [7.008, 10.264, 13.918], [4.787, 1.171, 11.035], [1.502, 7.11, 11.898], [1.708, 8.862, 21.118], [7.005, 8.648, 19.642], [9.051, 0.915, 24.109], [7.304, 10.298, 23.822], [5.555, 1.055, 21.958], [5.552, 9.976, 25.633], [7.302, 7.575, 23.63], [7.299, 2.325, 23.622], [5.332, 5.192, 20.372], [4.202, 1.85, 19.413], [5.819, 3.482, 21.234], [3.8, 8.829, 25.211], [9.082, 6.257, 21.969], [5.823, 6.79, 14.666], [0.3, 8.831, 25.214], [0.3, 5.052, 23.824], [3.767, 6.801, 20.027], [3.8, 10.3, 23.819], [7.3, 3.576, 25.208], [-0.8, 2.078, 16.95], [7.301, 5.05, 23.822], [-0.971, 4.606, 18.269], [7.284, 7.655, 21.408], [2.052, 2.284, 25.578], [2.055, 7.535, 25.587], [3.796, 10.004, 20.72], [5.551, 6.164, 24.113], [2.046, 1.603, 21.869], [0.164, 2.327, 21.469], [0.611, 4.12, 20.592], [3.798, 5.051, 23.823], [5.547, 7.536, 25.581], [5.55, 2.284, 25.576], [5.59, 6.328, 22.01], [0.673, 9.292, 17.097], [3.797, 7.576, 23.627], [2.038, 4.649, 18.257], [3.798, 2.325, 23.622], [9.047, 2.283, 25.581], [0.3, 10.3, 23.821], [2.05, 0.915, 24.107], [0.297, 7.578, 23.632], [7.137, 1.064, 19.777], [7.324, 2.11, 21.458], [7.302, 8.828, 25.213], [2.069, 5.517, 20.129], [2.049, 9.977, 25.634], [0.297, 2.328, 23.624], [3.799, 3.576, 25.208], [9.052, 9.975, 25.637], [9.048, 7.533, 25.59], [0.201, 7.763, 21.596], [9.05, 6.166, 24.116], [9.191, 5.185, 20.181], [0.299, 3.578, 25.21], [5.552, 0.913, 24.106], [2.049, 6.166, 24.115], [5.669, 10.145, 20.026], [9.094, 1.127, 22.003], [3.444, 4.112, 20.651], [5.647, 8.816, 21.709], [3.73, 3.314, 18.107], [3.649, 8.171, 21.566], [3.94, 2.215, 21.377], [5.55, 4.724, 25.636], [7.283, 5.975, 19.977], [0.257, 6.651, 19.816], [8.747, 3.45, 20.998], [1.983, 6.409, 22.004], [9.05, 4.723, 25.638], [0.39, 2.982, 18.202], [2.048, 4.724, 25.638], [4.852, 8.933, 14.463], [6.159, 0.807, 16.781], [-1.014, 10.289, 15.512], [8.118, 7.595, 12.004], [2.362, 10.282, 18.689], [2.07, 2.165, 17.524], [5.988, 6.433, 11.778], [5.087, 4.806, 18.396], [0.086, 6.987, 16.982], [6.253, 7.443, 17.5], [9.14, 10.003, 19.027], [2.692, 1.367, 15.347], [4.981, 4.403, 14.485], [8.434, 8.349, 16.814], [9.034, 8.766, 21.342], [7.469, 4.348, 13.427], [7.961, 3.655, 16.614], [4.523, 2.735, 16.405], [2.326, 3.695, 14.185], [0.246, 1.583, 19.615], [8.15, 6.829, 14.377]]}, "run_times": ["melt and quench of 2 cells with the learned potential PET-MAD, 64 runs (165 atoms): 3,746 to 5,618 s each on 4 vCPUs (AMD EPYC).", "r²SCAN relaxation, 124 runs (165 atoms): 135 to 843 s each on 16 vCPUs (AMD EPYC, Intel Xeon).", "HSE06 single point, 4 runs (165 atoms): 507 to 550 s each on 16 vCPUs (AMD EPYC)."]}